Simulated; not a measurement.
{"material": "Ag(111) on MoO₃(100) (molybdite structure)", "family": "metal films on oxides and halides", "design": {"metal": "Ag(111)", "substrate": "MoO3(100)"}, "interface": "Ag(111) on MoO₃(100) (molybdite structure)", "metal_structure": "fcc", "model": "A clean film on a clean face, at 0 K. It is strained to a common cell with at least six of its atoms to a layer, and never to a smaller one or a multiple of that, even where the two lattices match, so it usually meets the face at many different sites. The work of adhesion is the work to part them, or twice the metal's surface energy if that is less. The contact angle follows from it by the Young–Dupré equation.", "method": "r²SCAN+rVV10 with PAW at 450 eV, in the DFT code. The learned potential PET-MAD searched for the face's reconstruction and the film's placing, and DFT relaxed the lowest that it found, with the ceramic's lower half held and the film's outer layers rigid. There is no dipole correction. Each material's crystal and surface energy, and an insulator's band edges, were calculated once beforehand, and aren't among this design's timed runs.", "check_against_measurements": {"summary": "The work of adhesion was compared with published wetting, mostly read at second hand (Harding 1970, Ogino 1973, Li 1992, Gladkikh 2015, and others). Nearly all is of liquid drops, whose works were divided by 0.78, the median ratio of the liquids' measured tensions to the calculated surface energies. On 46 pairs, changes were 0.73 J/m² off, against 0.84 for predicting none, but changes of substrate alone were no better than predicting none, and Fe, Co and Ni on silica came out about 1 J/m² too low. So the least change is supported only for a change of metal. A single contact angle, fitted to all pairs, does better, at 0.60. Pairs that reacted in the laboratory were left out, though some are allowed here, such as Ti on MgO. The angle was not scored, and the height and the barrier are unchecked. Three pairs that were found later, on Y₂O₃ and BaTiO₃, were missed by 0.4 to 0.6 J/m², and leave those figures nearly as they are. Only 16 of the listed crystals were compared, so the rest are unchecked, as are films of Sb, Bi and compounds.", "properties": {"work of adhesion": {"bar": "missed, with an error in a change of 0.73 J/m² where at most 0.45 was allowed, and 73% of signs right where 80% were needed", "least_change_taken_as_resolved": "0.8 J/m²"}}, "failed": {"a work of adhesion's change between two substrates": "an error in a change of 0.68 J/m², against a bar of 0.45 and 0.60 for predicting no change"}}, "warnings": ["A barrier below about 1 eV may be no barrier at all, since r²SCAN's Fermi level stops near its own conduction edge, which lies up to 0.8 eV below HSE06's.", "There is no Hubbard U, and no spin unless the metal is a magnet, so electrons that pass to the oxide's cations are poorly described."], "work_of_adhesion_J_per_m2": 0.69, "work_to_part_J_per_m2": 0.69, "work_to_part_before_sides_relax_J_per_m2": 0.91, "work_to_part_by_PET_MAD_J_per_m2": 0.6, "given_back_as_sides_relax_J_per_m2": {"film": 0.01, "ceramic": 0.21}, "contact_angle_degrees": 116, "metal_surface_energy_J_per_m2": 1.24, "ceramic_surface_energy_mean_of_both_faces_J_per_m2": 0.21, "first_layer_above_highest_ceramic_atom_angstrom": 2.11, "first_layer_to_nearest_ceramic_atom": {"Ag–O": {"least_angstrom": 2.26, "mean_angstrom": 2.6, "film_atoms": 12, "film_atoms_near_the_least": 9, "near_means_within_angstrom": 0.35}, "Ag–Mo": {"least_angstrom": 3.93, "mean_angstrom": 4.13, "film_atoms": 12, "film_atoms_near_the_least": 10, "near_means_within_angstrom": 0.35}}, "in_the_top_angstrom_of_a_cell_of_the_bare_face": "1 O", "area_angstrom2": 86.1, "film_principal_strains": [0.0366, -0.037], "angle_as_laid_between_film_shortest_in_plane_bond_and_face_shortest_repeat_degrees": 28.0, "k_mesh": [3, 3, 1], "electron_barrier_with_HSE06_edges_eV": 0.4, "ceramic_HSE06_gap_on_its_mesh_eV": 3.27, "barrier_range_over_the_middle_atoms_eV": 0.42, "barrier_definition": "The bulk's HSE06 conduction edge, lined up on the electrostatic potential at the slab's middle atoms, less the slab's r²SCAN+rVV10 Fermi level. The range is the span of those atoms' line-ups. That span is between single sites of a thin, relaxed slab, and isn't the mean's error. In 173 test designs the innermost atoms alone moved the mean by at most about 0.25 eV.", "bulk_HSE06_and_r2SCAN_edges_seconds_on_16_CPUs": 131, "crystals": ["MoO₃ is indexed in Pnma, with a = 13.792 Å, b = 3.677 Å, c = 3.905 Å, as DFT relaxed it."], "structure_relaxed_by_PET_MAD": {"cell_angstrom": [[7.353, 3.905, 0.0], [-7.353, 7.81, 0.0], [0.0, 0.0, 33.499]], "elements": ["O", "O", "O", "O", "O", "O", "Mo", "Mo", "Mo", "Mo", "Mo", "Mo", "O", "O", "O", "O", "O", "O", "O", "O", "O", "O", "O", "O", "O", "O", "O", "O", "O", "O", "O", "O", "O", "O", "O", "O", "Mo", "Mo", "Mo", "Mo", "Mo", "Mo", "O", "O", "O", "O", "O", "O", "O", "O", "O", "O", "O", "O", "Mo", "Mo", "Mo", "Mo", "Mo", "Mo", "O", "O", "O", "O", "O", "O", "O", "O", "O", "O", "O", "O", "O", "O", "O", "O", "O", "O", "O", "O", "O", "O", "O", "O", "Mo", "Mo", "Mo", "Mo", "Mo", "Mo", "O", "O", "O", "O", "O", "O", "Ag", "Ag", "Ag", "Ag", "Ag", "Ag", "Ag", "Ag", "Ag", "Ag", "Ag", "Ag", "Ag", "Ag", "Ag", "Ag", "Ag", "Ag", "Ag", "Ag", "Ag", "Ag", "Ag", "Ag", "Ag", "Ag", "Ag", "Ag", "Ag", "Ag", "Ag", "Ag", "Ag", "Ag", "Ag", "Ag", "Ag", "Ag", "Ag", "Ag", "Ag", "Ag", "Ag", "Ag", "Ag", "Ag", "Ag", "Ag"], "positions_angstrom": [[-0.921, 5.991, 5.5], [-0.921, 9.896, 5.5], [2.755, 2.086, 5.5], [2.755, 5.991, 5.5], [-4.598, 5.991, 5.5], [-0.921, 2.086, 5.5], [-0.921, 6.155, 7.159], [-0.921, 10.06, 7.159], [2.756, 2.25, 7.159], [2.756, 6.155, 7.159], [-4.598, 6.155, 7.159], [-0.921, 2.25, 7.159], [-0.921, 3.985, 7.38], [-0.921, 7.89, 7.38], [-4.598, 7.89, 7.38], [2.755, 3.985, 7.38], [2.755, 7.89, 7.38], [6.432, 3.985, 7.38], [-2.76, 5.856, 7.696], [-2.76, 9.761, 7.696], [0.917, 1.951, 7.696], [0.917, 5.856, 7.696], [0.917, 9.761, 7.696], [4.594, 5.856, 7.696], [-0.921, 5.858, 9.528], [-0.921, 9.764, 9.528], [2.756, 1.953, 9.528], [2.756, 5.858, 9.528], [-4.597, 5.858, 9.528], [-0.921, 1.953, 9.528], [-2.759, 7.731, 9.838], [4.594, 3.826, 9.838], [0.918, 3.826, 9.838], [0.918, 7.731, 9.838], [-6.436, 7.731, 9.838], [-2.759, 3.826, 9.838], [-2.759, 5.555, 10.062], [-2.759, 9.46, 10.062], [0.918, 1.65, 10.062], [0.918, 5.555, 10.062], [0.918, 9.46, 10.062], [4.594, 5.555, 10.062], [-2.758, 5.723, 11.723], [-2.758, 9.628, 11.723], [0.919, 1.818, 11.723], [0.919, 5.723, 11.723], [0.919, 9.628, 11.723], [4.596, 5.723, 11.723], [-0.925, 7.682, 12.55], [6.439, 3.77, 12.557], [2.767, 3.769, 12.552], [2.764, 7.68, 12.548], [-4.602, 7.676, 12.555], [-0.925, 3.764, 12.547], [-0.923, 7.514, 14.202], [6.438, 3.61, 14.209], [2.765, 3.607, 14.204], [2.764, 7.514, 14.2], [-4.596, 7.514, 14.207], [-0.922, 3.607, 14.199], [-0.916, 5.769, 14.437], [-0.914, 9.676, 14.45], [2.764, 1.864, 14.448], [2.765, 5.77, 14.438], [-4.594, 5.77, 14.447], [-0.916, 1.864, 14.448], [-2.753, 3.887, 14.82], [-2.759, 7.788, 14.821], [-6.431, 7.792, 14.836], [0.921, 3.88, 14.813], [0.923, 7.791, 14.815], [4.605, 3.887, 14.828], [-0.921, 7.794, 16.591], [6.434, 3.888, 16.645], [2.766, 3.882, 16.594], [2.77, 7.795, 16.601], [-4.585, 7.79, 16.635], [-0.926, 3.881, 16.616], [-2.749, 5.903, 16.967], [-2.754, 9.81, 16.939], [0.924, 1.993, 16.939], [0.922, 5.904, 16.9], [0.924, 9.819, 16.941], [4.595, 5.9, 16.963], [-2.757, 4.166, 17.095], [-2.749, 8.077, 17.087], [-6.429, 8.072, 17.092], [0.92, 4.175, 17.05], [0.922, 8.08, 17.045], [4.59, 4.164, 17.091], [-2.769, 3.953, 18.822], [-2.712, 7.888, 18.815], [-6.411, 7.879, 18.822], [0.943, 3.967, 18.766], [0.922, 7.842, 18.753], [4.558, 3.946, 18.817], [-1.445, 3.231, 20.899], [1.001, 4.553, 20.96], [-1.442, 6.157, 20.955], [-3.903, 7.788, 20.91], [1.003, 1.614, 20.884], [3.455, 5.843, 20.948], [1.005, 7.457, 20.97], [-1.446, 9.092, 20.93], [3.456, 2.906, 20.911], [-3.899, 4.874, 20.908], [1.002, 10.384, 20.882], [5.905, 4.217, 20.898], [-0.662, 1.803, 23.242], [1.794, 3.095, 23.264], [-0.66, 4.724, 23.283], [-3.123, 6.364, 23.276], [-5.564, 7.986, 23.253], [4.242, 4.404, 23.286], [1.786, 6.032, 23.278], [-0.663, 7.662, 23.292], [-3.118, 9.289, 23.274], [4.238, 7.342, 23.281], [1.786, 8.972, 23.257], [-0.662, 10.593, 23.254], [0.123, 0.362, 25.646], [2.574, 1.664, 25.646], [0.123, 3.291, 25.646], [-2.328, 4.918, 25.646], [-4.779, 6.546, 25.646], [5.025, 2.966, 25.646], [2.574, 4.593, 25.646], [0.123, 6.22, 25.646], [-2.328, 7.847, 25.646], [5.025, 5.895, 25.646], [2.574, 7.522, 25.646], [0.123, 9.149, 25.646], [-1.511, 3.4, 27.999], [0.94, 4.702, 27.999], [-1.511, 6.329, 27.999], [-3.962, 7.956, 27.999], [0.94, 1.773, 27.999], [3.391, 6.003, 27.999], [0.94, 7.63, 27.999], [-1.511, 9.258, 27.999], [3.391, 3.074, 27.999], [-3.962, 5.027, 27.999], [0.94, 10.559, 27.999], [5.842, 4.376, 27.999]]}, "structure_relaxed_by_DFT": {"cell_angstrom": [[7.353, 3.905, 0.0], [-7.353, 7.81, 0.0], [0.0, 0.0, 33.499]], "elements": ["O", "O", "O", "O", "O", "O", "Mo", "Mo", "Mo", "Mo", "Mo", "Mo", "O", "O", "O", "O", "O", "O", "O", "O", "O", "O", "O", "O", "O", "O", "O", "O", "O", "O", "O", "O", "O", "O", "O", "O", "Mo", "Mo", "Mo", "Mo", "Mo", "Mo", "O", "O", "O", "O", "O", "O", "O", "O", "O", "O", "O", "O", "Mo", "Mo", "Mo", "Mo", "Mo", "Mo", "O", "O", "O", "O", "O", "O", "O", "O", "O", "O", "O", "O", "O", "O", "O", "O", "O", "O", "O", "O", "O", "O", "O", "O", "Mo", "Mo", "Mo", "Mo", "Mo", "Mo", "O", "O", "O", "O", "O", "O", "Ag", "Ag", "Ag", "Ag", "Ag", "Ag", "Ag", "Ag", "Ag", "Ag", "Ag", "Ag", "Ag", "Ag", "Ag", "Ag", "Ag", "Ag", "Ag", "Ag", "Ag", "Ag", "Ag", "Ag", "Ag", "Ag", "Ag", "Ag", "Ag", "Ag", "Ag", "Ag", "Ag", "Ag", "Ag", "Ag", "Ag", "Ag", "Ag", "Ag", "Ag", "Ag", "Ag", "Ag", "Ag", "Ag", "Ag", "Ag"], "positions_angstrom": [[-0.921, 5.991, 5.5], [-0.921, 9.896, 5.5], [2.755, 2.086, 5.5], [2.755, 5.991, 5.5], [-4.598, 5.991, 5.5], [-0.921, 2.086, 5.5], [-0.921, 6.155, 7.159], [-0.921, 10.06, 7.159], [2.756, 2.25, 7.159], [2.756, 6.155, 7.159], [-4.598, 6.155, 7.159], [-0.921, 2.25, 7.159], [-0.921, 3.985, 7.38], [-0.921, 7.89, 7.38], [-4.598, 7.89, 7.38], [2.755, 3.985, 7.38], [2.755, 7.89, 7.38], [6.432, 3.985, 7.38], [-2.76, 5.856, 7.696], [-2.76, 9.761, 7.696], [0.917, 1.951, 7.696], [0.917, 5.856, 7.696], [0.917, 9.761, 7.696], [4.594, 5.856, 7.696], [-0.921, 5.858, 9.528], [-0.921, 9.764, 9.528], [2.756, 1.953, 9.528], [2.756, 5.858, 9.528], [-4.597, 5.858, 9.528], [-0.921, 1.953, 9.528], [-2.759, 7.731, 9.838], [4.594, 3.826, 9.838], [0.918, 3.826, 9.838], [0.918, 7.731, 9.838], [-6.436, 7.731, 9.838], [-2.759, 3.826, 9.838], [-2.759, 5.555, 10.062], [-2.759, 9.46, 10.062], [0.918, 1.65, 10.062], [0.918, 5.555, 10.062], [0.918, 9.46, 10.062], [4.594, 5.555, 10.062], [-2.758, 5.723, 11.723], [-2.758, 9.628, 11.723], [0.919, 1.818, 11.723], [0.919, 5.723, 11.723], [0.919, 9.628, 11.723], [4.596, 5.723, 11.723], [-0.924, 7.693, 12.523], [6.435, 3.783, 12.528], [2.764, 3.782, 12.525], [2.758, 7.69, 12.519], [-4.604, 7.688, 12.526], [-0.922, 3.779, 12.519], [-0.927, 7.547, 14.183], [6.433, 3.643, 14.188], [2.762, 3.641, 14.185], [2.76, 7.548, 14.179], [-4.601, 7.547, 14.186], [-0.925, 3.64, 14.18], [-0.921, 5.79, 14.397], [-0.921, 9.698, 14.405], [2.759, 1.885, 14.405], [2.757, 5.792, 14.398], [-4.601, 5.791, 14.403], [-0.922, 1.886, 14.404], [-2.759, 3.882, 14.771], [-2.764, 7.784, 14.776], [-6.436, 7.788, 14.789], [0.917, 3.878, 14.773], [0.918, 7.786, 14.777], [4.598, 3.883, 14.783], [-0.928, 7.87, 16.536], [6.425, 3.96, 16.577], [2.762, 3.958, 16.544], [2.766, 7.87, 16.55], [-4.591, 7.86, 16.573], [-0.932, 3.952, 16.55], [-2.753, 5.924, 16.957], [-2.762, 9.83, 16.947], [0.919, 2.01, 16.928], [0.915, 5.92, 16.908], [0.917, 9.84, 16.934], [4.591, 5.924, 16.968], [-2.76, 4.153, 17.087], [-2.757, 8.06, 17.08], [-6.436, 8.052, 17.08], [0.914, 4.152, 17.04], [0.916, 8.063, 17.035], [4.588, 4.151, 17.086], [-2.762, 3.994, 18.808], [-2.724, 7.9, 18.798], [-6.43, 7.906, 18.803], [0.919, 3.974, 18.749], [0.908, 7.873, 18.738], [4.565, 3.97, 18.804], [-1.446, 3.228, 20.896], [1.0, 4.562, 20.951], [-1.443, 6.165, 20.94], [-3.905, 7.8, 20.913], [1.0, 1.625, 20.876], [3.453, 5.847, 20.938], [1.011, 7.456, 20.959], [-1.443, 9.107, 20.92], [3.452, 2.903, 20.908], [-3.901, 4.889, 20.902], [1.006, 10.385, 20.871], [5.904, 4.225, 20.901], [-0.669, 1.806, 23.213], [1.792, 3.089, 23.232], [-0.669, 4.729, 23.243], [-3.12, 6.361, 23.239], [-5.563, 7.989, 23.225], [4.237, 4.406, 23.249], [1.786, 6.031, 23.247], [-0.666, 7.664, 23.251], [-3.117, 9.294, 23.239], [4.233, 7.34, 23.244], [1.787, 8.98, 23.226], [-0.663, 10.594, 23.22], [0.121, 0.357, 25.572], [2.572, 1.659, 25.572], [0.121, 3.286, 25.572], [-2.33, 4.913, 25.572], [-4.781, 6.54, 25.572], [5.023, 2.961, 25.572], [2.572, 4.588, 25.572], [0.121, 6.215, 25.572], [-2.33, 7.842, 25.572], [5.023, 5.89, 25.572], [2.572, 7.517, 25.572], [0.121, 9.144, 25.572], [-1.513, 3.395, 27.925], [0.938, 4.696, 27.925], [-1.513, 6.324, 27.925], [-3.964, 7.951, 27.925], [0.938, 1.767, 27.925], [3.389, 5.998, 27.925], [0.938, 7.625, 27.925], [-1.513, 9.252, 27.925], [3.389, 3.069, 27.925], [-3.964, 5.022, 27.925], [0.938, 10.554, 27.925], [5.84, 4.371, 27.925]]}, "notes_on_the_results": {"warnings": ["The ceramic itself would cleave for less than the work of adhesion, at 0.42 J/m²."]}, "run_times": ["search of a film's placings with PET-MAD (144 atoms): 83 s on 16 vCPUs (AMD EPYC).", "r²SCAN+rVV10 relaxation of a slab, 5 runs (48 to 144 atoms): 50 to 395 s each on 16 vCPUs (AMD EPYC).", "r²SCAN+rVV10 levels of a slab (144 atoms): 167 s on 16 vCPUs (Intel Xeon)."]}